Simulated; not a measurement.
{"formula": "Sr2CaGa4", "space_group": "Immm", "property": "plasma frequency and Fermi velocity", "method": {"name": "r²SCAN", "program": "The DFT code and BoltzTraP2 26.3.1", "known_error": "In our tests on 28 metals, its plasma frequencies missed the measured ones by 13% in the median and were mostly too high, most of all in the magnets Fe and FeSn, at 1.7 and 2.6 times the measured."}, "notes": ["BoltzTraP2 interpolated the bands from 192 irreducible k-points. The sums over the Fermi surface are at 300 K, without spin–orbit coupling. The plasma frequency is Drude's, unscreened. All electrons are taken to have one mean free path λ, which isn't calculated. Correlations that make electrons heavier are left out."], "values": {"plasma_frequency_eV": 2.73, "rms_fermi_velocity_1e5_m_per_s": 3.7, "resistivity_times_mean_free_path_1e-16_ohm_m2": 26.3, "lowest_plasma_frequency_eV": 1.83, "highest_plasma_frequency_eV": 3.24, "resistivity_times_mean_free_path_along_best_axis_1e-16_ohm_m2": 21.0, "resistivity_times_mean_free_path_along_worst_axis_1e-16_ohm_m2": 50.0}, "structure": {"cell": {"a": 4.323, "b": 4.601, "c": 19.443}, "sites": [["Sr", "4i", 0, 0, 0.1815], ["Ca", "2b", 0, 0.5, 0.5], ["Ga", "4i", 0, 0, 0.37], ["Ga", "4j", 0.5, 0, 0.4372]], "relaxed_in": "r²SCAN", "starting_structure": "a calculated one from the Alexandria database"}, "ground_state": {"method": "r²SCAN", "program": "dft", "energy_above_hull_meV_per_atom": 34, "magnetic_order": "none"}, "notes_on_the_results": {"notes": ["The plasma frequency is 3.24 eV along b, 2.92 along a and 1.83 along c, with a root mean square of 2.73. On their own k-mesh, these sums have 0.58 states per eV and atom at the Fermi level.", "The resistivity times λ is 21.0 × 10⁻¹⁶ Ω m² along b, 21.5 along a and 50.0 along c, with a harmonic mean of 26.3."]}, "run_times": {"this_property": ["r²SCAN single point with band energies (7 atoms, 243 k-points, bands at 76 k-points): 17 s on 4 vCPUs (AMD EPYC).", "r²SCAN single point with band energies, 2 runs (7 atoms, 243 k-points): 9 s (bands at 192 k-points) and 11 s (bands at 320 k-points) on 16 vCPUs (AMD EPYC).", "BoltzTraP2, band interpolation and Boltzmann transport, 2 runs (7 atoms, 5 bands): 4 s (76 irreducible k-points) and 4 s (192 irreducible k-points) on 4 vCPUs (AMD EPYC).", "Together these used 7.0 vCPU-minutes."]}}